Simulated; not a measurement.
{"formula": "MnNi4Zn5", "space_group": "P4/mmm", "property": "altermagnetism and spin splitting", "method": {"name": "r²SCAN", "program": "dft", "known_error": "Its classing of a given order agreed with a second analysis for all 137 antiferromagnets in our tests, so it is as sure as the calculated order and structure."}, "notes": ["The remaining notes are on the crystal's structure and ground state.", "r²SCAN can give a metal moments that are too large, or that the real one lacks, and can choose the wrong order."], "caution": "The crystal's structure or ground state is in some doubt; see the notes after the results.", "values": {"is_altermagnet": false, "largest_spin_moment_within_a_sphere_μB": 3.78}, "structure": {"cell": {"a": 2.724, "c": 16.304}, "sites": [["Mn", "1a", 0, 0, 0], ["Ni", "2g", 0, 0, 0.2131], ["Ni", "2g", 0, 0, 0.4044], ["Zn", "1d", 0.5, 0.5, 0.5], ["Zn", "2h", 0.5, 0.5, 0.1168], ["Zn", "2h", 0.5, 0.5, 0.3086]], "relaxed_in": "r²SCAN", "starting_structure": "a calculated one from the Alexandria database"}, "ground_state": {"method": "r²SCAN", "program": "dft", "energy_above_hull_meV_per_atom": 32, "magnetic_order": "antiferromagnetic", "kind_of_order_is_decided_in_this_method": false}, "notes_on_the_results": {"notes": ["In the calculated order, spins are parallel out to 15.88 Å, and opposed in all of the Mn–Mn pairs at 16.30 Å and in none at 16.34 Å. The real crystal's pattern can be another.", "It isn't an altermagnet, since a translation takes one spin's atoms to the other's, which makes the two spins' bands the same at every k-point. None of the orders that were searched is one.", "The remaining notes are on the crystal's structure and ground state.", "The crystal's relaxation moved far from the starting structure.", "The magnetic order is undecided, since the lowest states are too close to rank with confidence."]}}